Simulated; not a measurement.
{"formula": "Ti5NbAl2", "space_group": "I4/mmm", "property": "electric field gradients and quadrupole couplings", "method": {"name": "r²SCAN", "program": "dft", "known_error": "In our tests on 74 crystals, none a known magnet or with a U, 83 quadrupole couplings lay typically 10% from the measured ones, but small ones can be far off, and in four salts with nearly degenerate d orbitals Fe's Mössbauer splittings were mostly 1.6 to 3 times too large."}, "notes": ["The gradients are for atoms at rest. Vzz is the tensor's principal value of largest size. A coupling is the size of eQVzz/h, for the isotope's tabulated quadrupole moment Q (Stone, IAEA, INDC(NDS)-0833, 2021). A site's number counts its element's sites in the structure's order.", "The gradients are those of the magnetic state, whose order, uneven filling of the orbitals or slight distortion can give a site a gradient or an asymmetry that the structure's symmetry forbids. Where it makes a site's atoms differ, the largest is given. An NQR line leaves out the hyperfine field of that order, which would split it.", "The remaining notes are on the crystal's structure and ground state.", "r²SCAN can give a metal moments that are too large, or that the real one lacks, and can choose the wrong order."], "caution": "Some of these results are doubtful; see the notes after them.", "structure": {"cell": {"a": 4.639, "c": 12.582}, "sites": [["Ti", "2a", 0, 0, 0], ["Ti", "8g", 0, 0.5, 0.1235], ["Nb", "2b", 0, 0, 0.5], ["Al", "4e", 0, 0, 0.2508]], "relaxed_in": "r²SCAN", "starting_structure": "a calculated one from the Alexandria database"}, "values": {"sites": {"Ti1": {"Vzz_1e21_V_per_m2": 3.11, "asymmetry": 0.0, "isotope": "49Ti", "quadrupole_coupling_size_MHz": 18.6, "highest_NQR_line_MHz": 3.98}, "Ti2": {"Vzz_1e21_V_per_m2": 1.09, "asymmetry": 0.84, "isotope": "49Ti", "quadrupole_coupling_size_MHz": 6.53, "highest_NQR_line_MHz": 1.29}, "Nb": {"Vzz_1e21_V_per_m2": 5.45, "asymmetry": 0.0, "isotope": "93Nb", "quadrupole_coupling_size_MHz": 42.2, "highest_NQR_line_MHz": 7.03}, "Al": {"Vzz_1e21_V_per_m2": -1.6, "asymmetry": 0.0, "Vzz_axis": "along c (towards a neighbouring Nb)", "isotope": "27Al", "quadrupole_coupling_size_MHz": 5.65, "highest_NQR_line_MHz": 1.7}}}, "ground_state": {"method": "r²SCAN", "program": "dft", "energy_above_hull_meV_per_atom": 73, "magnetic_order": "antiferromagnetic"}, "notes_on_the_results": {"notes": ["By Löwdin's projections, Al's p orbital along the axis of Vzz holds 0.98 electrons, and the two across it 0.85 each on average. These counts move charge from anions to cations, so they compare only between sites with like neighbours, and to about 0.03 electron. In our tests an imbalance of under 0.2 electron followed the gradient poorly.", "At Ti1, Ti2 and Nb, a coarser mesh of k-points may change the gradient by up to a quarter, or by 0.04 × 10²¹ V/m² where it is small.", "Where the asymmetry is near 1, Vzz's sign and axis say little."]}, "run_times": {"this_property": ["r²SCAN single point with electric field gradients, 2 runs (16 atoms, spin-polarised): 25 s (324 k-points) and 58 s (726 k-points) on 16 vCPUs (Intel Xeon).", "r²SCAN single point (16 atoms, 392 k-points, spin-polarised): 42 s on 16 vCPUs (Intel Xeon).", "Together these used 33 vCPU-minutes."]}}